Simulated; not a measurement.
{"formula": "RbPbScCl6", "space_group": "P-31c", "property": "relaxed structure and formation energy", "method": {"name": "r²SCAN+rVV10", "program": "dft"}, "notes": ["A learned potential took the relaxation's first steps, and DFT finished it. No distortion of lower symmetry was looked for, except any that an order of spins or orbitals brings, so the crystal may be unstable against one.", "The values with spin–orbit coupling rest on a further run, with no atom moved. All the others leave it out. In our tests on four compounds of Pb, formation energies lay 0.12 eV per atom below measured enthalpies on average without the coupling, and 0.03 below with it.", "The hull is built from a list of measured and predicted phases of these elements, in the same method. Most of those were relaxed by a learned potential and then loosely by DFT, which in a few left the potential's cell as it was.", "In our tests the cohesive energies of 22 transition metals missed by 0.4 eV per atom on average, and a compound carries its elements' errors in proportion.", "Without spin–orbit coupling, which lowers free atoms of Tl, Pb, Bi and Po, the cohesive energy is too high.", "The formation energy is relative to bcc Rb, fcc Pb, hcp Sc (ferromagnetic in r²SCAN+rVV10, unlike the real metal; the moments lower that metal by about 40 meV per Sc atom) and Cl₂ molecules.", "Our list of phases has no other structure of this formula, so none was compared.", "The gap of a halide in r²SCAN+rVV10 is typically 25 to 35% too narrow, by our tests.", "With spin–orbit coupling a gap in r²SCAN+rVV10 is usually too narrow, so it needn't be nearer the real one than the gap without."], "structure": {"cell": {"a": 7.131, "c": 13.092}, "sites": [["Rb", "2b", 0, 0, 0], ["Pb", "2c", "1/3", "2/3", 0.25], ["Sc", "2d", "2/3", "1/3", 0.25], ["Cl", "12i", 0.0404, 0.3928, 0.6383]], "relaxed_in": "r²SCAN+rVV10", "before_relaxation": {"source": "a calculated one from the Alexandria database", "space_group": "P-31c", "cell": {"a": 7.193, "c": 13.954}, "sites": [["Rb", "2b", 0, 0, 0], ["Pb", "2c", "1/3", "2/3", 0.25], ["Sc", "2d", "2/3", "1/3", 0.25], ["Cl", "12i", 0.041, 0.3922, 0.6445]]}}, "values": {"formation_energy_eV_per_atom": -2.107, "energy_above_hull_meV_per_atom": 46, "cohesive_energy_eV_per_atom": 3.89, "band_gap_eV": 4.05, "gap_is_direct": true, "least_direct_gap_eV": 4.05, "density_g_per_cm3": 3.17, "volume_Å3_per_atom": 32.03, "magnetic_order": "none", "formation_energy_with_spin_orbit_eV_per_atom": -2.072, "band_gap_with_spin_orbit_eV": 3.84, "least_direct_gap_with_spin_orbit_eV": 3.84, "dimensions_of_bonding": 3, "is_polar": false, "nearest_neighbours_Å": {"Sc–Cl": 2.5, "Pb–Cl": 2.88, "Rb–Cl": 3.22}, "neighbours": {"Rb": "6 Cl at 3.22 Å [RbCl₆ octahedron]", "Pb": "6 Cl at 2.88 Å [PbCl₆ octahedron, angles 73 to 96°]", "Sc": "6 Cl at 2.50 Å [ScCl₆ octahedron, angles 87 to 95°]", "Cl": "1 Sc at 2.50 Å, 1 Pb at 2.88 Å and 1 Rb at 3.22 Å"}, "lowest_mixture_of_other_formulas": [{"formula": "Rb3Sc2Cl9", "space_group": "R-3c", "share_of_atoms": 0.518, "formation_energy_eV_per_atom": -2.495, "structure_is_by_analogy": true}, {"formula": "PbCl2", "space_group": "Pnma", "share_of_atoms": 0.333, "formation_energy_eV_per_atom": -1.464, "structure_is_from": "the Materials Project"}, {"formula": "ScCl3", "space_group": "R-3", "share_of_atoms": 0.148, "formation_energy_eV_per_atom": -2.51, "structure_is_from": "the Materials Project"}], "energy_above_that_mixture_meV_per_atom": 46}, "notes_on_the_results": {"notes": ["Through its 6 Cl, Pb shares edges with 3 Sc. Through its 6 Cl, Sc shares edges with 3 Pb. That count leaves out Rb.", "No moments survive from a start with parallel spins.", "The band gap is direct, at a point near k = (0.2, 0.2, 0). The valence bands are as high at a point near k = (0.26, 0.25, 0.03), to within 0.01 eV. Here k is in the reciprocal axes of the conventional cell."], "on_the_method": {"known_error": "On compounds with a large volume per atom in our tests, it missed measured formation enthalpies by 0.06 eV per atom and volumes by 1.7% on average. Its competing phases and elements may have used any of our builds. Put on one zero, their energies agreed within 0.13 meV per atom in nine of ten, but about one magnetic run in fifty ended in another state."}}, "run_times": {"relaxation_and_ground_state": ["The learned potential PET-MAD, first guess at the structure, which DFT may not use (18 atoms): 11 s on 4 vCPUs (AMD EPYC).", "r²SCAN+rVV10 single point, 2 runs (18 atoms): 5 s (75 k-points) and 14 s (32 k-points, spin-polarised) on 16 vCPUs.", "r²SCAN+rVV10 single point (18 atoms, 12 k-points): 6 s on 4 vCPUs (AMD EPYC).", "r²SCAN+rVV10 relaxation, 2 runs (18 atoms, 32 k-points): 6 s (2 steps) and 10 s (7 steps) on 16 vCPUs (AMD EPYC).", "r²SCAN+rVV10 single point with band energies, 3 runs (18 atoms, 32 k-points): from 6 s (bands at 34 k-points) to 10 s (bands at 26 k-points) on 16 vCPUs, summing to 23 s.", "r²SCAN+rVV10+SOC single point with band energies, 2 runs (18 atoms, 12 k-points): 11 s (bands at 12 k-points) and 13 s (with a search for the band edges over many further k-points) on 16 vCPUs (AMD EPYC).", "Together these used 23 vCPU-minutes."]}}